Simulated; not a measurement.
{"formula": "Re3B", "space_group": "Cmcm", "property": "the elastic constants, and the bulk, shear and Young's moduli", "method": {"name": "small strains, starting from the crystal as relaxed in r²SCAN+D3", "program": "our DFT code", "run_in": "r²SCAN+D3", "as_run": ["Our DFT code strained the relaxed crystal, in r²SCAN+D3."], "by_quantity": ["elastic constant C₁₁, elastic constant C₁₂, elastic constant C₁₃, elastic constant C₃₃, elastic constant C₄₄, elastic constant C₆₆: r²SCAN+D3; from a calculation that gave no moduli"], "in_general": "The cell is strained slightly along each independent direction, its atoms are relaxed, and the elastic constants are read from the stresses, in the ground state's own method and magnetic order. The moduli are Hill's means for a dense polycrystal at 0 K. They say how a perfect crystal gives at first, and nothing of when it yields or breaks. Our DFT code, VASP or ABINIT gives the forces and stresses, and our own scripts fit the constants to them. Outside our DFT code they also relax the atoms, and they correct VASP's stress for its cutoff.", "caveats": ["This is the usual orthorhombic Re₃B. A monoclinic form has been made under high pressure, of which we have no coordinates."]}, "notes": ["Our DFT code strained the relaxed crystal, in r²SCAN+D3."], "caution": "Some of these results are doubtful; see the notes after them.", "values": {"bulk_modulus_in_GPa": null, "shear_modulus_in_GPa": null, "Young's_modulus_in_GPa": null}, "structure": {"cell": {"a": 2.888, "b": 9.317, "c": 7.257}, "sites": [["Re", "4c", 0, 0.0754, 0.25], ["Re", "8f", 0, 0.3665, 0.0644], ["B", "4c", 0, 0.7542, 0.25]], "relaxed_in": "r²SCAN+D3", "starting_structure": "a measured one from the Crystallography Open Database"}, "notes_on_the_results": {"notes": ["Elastic constants in GPa (atoms relaxed under strains of about 2%, x along a and y in the plane of a and b): C₁₁ = 635, C₁₂ = 285, C₁₃ = 283, C₂₂ = 634, C₂₃ = 297, C₃₃ = 613, C₄₄ = −16.4, C₅₅ = 269, C₆₆ = 248.", "The crystal is mechanically unstable, and has no moduli: the strain ε₄ lowers its energy.", "A strain moves atoms by up to 0.09 Å, so a constant may depend on the strain's size."], "on_the_method": {"caveats": ["The crystal is mechanically unstable, and has no moduli: the strain ε₄ lowers its energy."]}}, "run_times": {"this_calculation": ["Our DFT code, r²SCAN+D3 relaxation in a fixed cell for the elastic constants, 7 runs (8 atoms, 5,290 k-points): from 60 s (3 steps) to 6.3 min (6 steps) on 16 vCPUs, summing to 23 min.", "Our DFT code, r²SCAN+D3 single point for the elastic constants (8 atoms, 5,290 k-points): 16 s on 16 vCPUs (AMD EPYC).", "Together these used 6.2 vCPU-hours."]}}